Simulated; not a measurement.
{"formula": "Ta2Se3", "space_group": "P2_1/m", "property": "phonon spectrum", "method": {"name": "harmonic phonons by finite displacements in r²SCAN", "program": "Our DFT code for the forces and phonopy 4.13 for the interpolation, with our own scripts for the force constants and sums", "known_error": "In our tests of r²SCAN, 11 of 136 crystals with a measured structure had an imaginary mode, and in 7 crystals whose lowest mode was at 20i to 73i cm⁻¹, VASP's lay within 9 cm⁻¹ of it."}, "notes": ["The force constants are from frozen waves at 12 distinct wavevectors, on a superlattice that is at least 13 Å across.", "The electrons are smeared by 0.15 eV, which weakens any anomaly that comes from the Fermi surface.", "The zone's boundary is listed only where a wave doubles the cell.", "In a metal an imaginary mode can depend on the functional: in our test on a compound without moments, one of about 70i cm⁻¹ in r²SCAN was a real 75 in PBEsol.", "The k-points can move a metal's low modes far: in our tests a denser mesh raised one by half in one metal, and made a large imaginary one real in another.", "A negative frequency is an imaginary one.", "Wavevectors q are in the reciprocal axes of the conventional cell.", "The values leave out spin–orbit coupling.", "The remaining notes are on the crystal's structure and ground state.", "A real form can lie above another if it is made at high pressure or temperature. DFT can also misrank two forms, as r²SCAN puts rutile above anatase, and hcp Co above bcc."], "caution": "Some of these results are doubtful; see the notes after them.", "structure": {"cell": {"a": 6.608, "b": 3.427, "c": 9.282, "beta": 104.54}, "sites": [["Ta", "2e", 0.1141, 0.25, 0.1331], ["Ta", "2e", 0.3245, 0.25, 0.5008], ["Se", "2e", 0.5251, 0.25, 0.2953], ["Se", "2e", 0.729, 0.25, 0.0125], ["Se", "2e", 0.9666, 0.25, 0.6579]], "relaxed_in": "r²SCAN", "starting_structure": "a calculated one from the Materials Project"}, "values": {"has_imaginary_modes": true, "most_imaginary_frequency_cm-1": -32, "most_imaginary_at": "q = (1/2, 1/2, 0)", "highest_frequency_cm-1": 291, "optical_frequencies_at_gamma_cm-1": [70, 72, 75, 82, 93, 98, 103, 108, 127, 155, 156, 158, 174, 177, 178, 184, 191, 191, 192, 196, 200, 206, 217, 247, 262, 276, 282], "frequencies_at_zone_boundary_cm-1": {"q = (1/2, 1/2, 0)": [-32, -32, 90, 90, 99, 99, 106, 106, 113, 113, 128, 128, 156, 156, 168, 168, 186, 186, 192, 192, 212, 212, 218, 218, 230, 230, 249, 249, 264, 264], "q = (0, 1/2, 1/2)": [-31, -31, 91, 91, 102, 102, 110, 110, 114, 114, 126, 126, 152, 152, 168, 168, 192, 192, 194, 194, 209, 209, 217, 217, 229, 229, 250, 250, 262, 262], "q = (0, 1/2, 0)": [-18, -18, 90, 90, 99, 99, 107, 107, 118, 118, 124, 124, 153, 153, 168, 168, 188, 188, 196, 196, 209, 209, 217, 217, 230, 230, 249, 249, 262, 262], "q = (1/2, 1/2, 1/2)": [-5, -5, 87, 87, 103, 103, 104, 104, 113, 113, 130, 130, 155, 155, 168, 168, 187, 187, 193, 193, 209, 209, 220, 220, 230, 230, 251, 251, 263, 263], "q = (1/2, 0, 0)": [36, 52, 56, 57, 65, 70, 76, 94, 101, 102, 104, 129, 149, 160, 162, 174, 176, 178, 178, 187, 191, 195, 196, 200, 214, 214, 245, 249, 274, 290], "q = (1/2, 0, 1/2)": [38, 42, 50, 64, 71, 78, 81, 92, 95, 102, 103, 134, 149, 154, 162, 173, 176, 182, 184, 184, 184, 190, 201, 204, 207, 216, 247, 250, 270, 291], "q = (0, 0, 1/2)": [39, 39, 44, 52, 66, 69, 70, 87, 103, 108, 112, 126, 149, 154, 157, 173, 176, 182, 184, 187, 192, 196, 200, 201, 211, 214, 251, 259, 275, 283]}, "dispersion_cm-1": {"(ζ, 0, 0)": {"ζ = 0": [0, 0, 0, 70, 72, 75, 82, 93, 98, 103, 108, 127, 155, 156, 158, 175, 177, 178, 184, 191, 191, 192, 196, 200, 206, 217, 247, 262, 276, 282], "ζ = 1/4*": [23, 30, 45, 62, 68, 70, 86, 91, 97, 104, 110, 126, 152, 159, 161, 173, 176, 179, 185, 186, 191, 193, 196, 200, 209, 216, 245, 255, 275, 287], "ζ = 1/2": [36, 52, 56, 57, 65, 70, 76, 94, 101, 102, 104, 129, 149, 160, 162, 174, 176, 178, 178, 187, 191, 195, 196, 200, 214, 214, 245, 249, 274, 290]}, "(0, ζ, 0)": {"ζ = 0": [0, 0, 0, 70, 72, 75, 82, 93, 98, 103, 108, 127, 155, 156, 158, 175, 177, 178, 184, 191, 191, 192, 196, 200, 206, 217, 247, 262, 276, 282], "ζ = 1/4": [-16, 50, 56, 67, 81, 84, 95, 95, 103, 105, 120, 131, 150, 170, 173, 173, 182, 184, 187, 195, 195, 197, 203, 211, 214, 220, 247, 260, 264, 275], "ζ = 3/8*": [-46, 45, 78, 85, 89, 99, 103, 105, 108, 113, 123, 132, 149, 163, 170, 173, 186, 189, 189, 201, 202, 207, 211, 214, 225, 227, 247, 254, 260, 267], "ζ = 1/2": [-18, -18, 90, 90, 99, 99, 107, 107, 118, 118, 124, 124, 153, 153, 168, 168, 188, 188, 196, 196, 209, 209, 217, 217, 230, 230, 249, 249, 262, 262]}, "(0, 0, ζ)": {"ζ = 0": [0, 0, 0, 70, 72, 75, 82, 93, 98, 103, 108, 127, 155, 156, 158, 175, 177, 178, 184, 191, 191, 192, 196, 200, 206, 217, 247, 262, 276, 282], "ζ = 1/4*": [20, 23, 36, 60, 65, 71, 85, 90, 99, 107, 110, 126, 153, 154, 157, 174, 176, 180, 186, 186, 192, 195, 199, 200, 207, 216, 248, 261, 276, 282], "ζ = 1/2": [39, 39, 44, 52, 66, 69, 70, 87, 103, 108, 112, 126, 149, 154, 157, 173, 176, 182, 184, 187, 192, 196, 200, 201, 211, 214, 251, 259, 275, 283]}}, "density_of_states": {"bin_width_cm-1": 20, "percent_of_modes": [0, 2, 4, 6, 10, 10, 5, 5, 10, 16, 12, 3, 7, 5, 1], "percent_imaginary": 1.9}, "mean_frequency_cm-1": null, "zero_point_energy_meV_per_atom": null, "vibrational_entropy_J_per_K_mol_atoms": null, "isochoric_heat_capacity_J_per_K_mol_atoms": null}, "ground_state": {"method": "r²SCAN", "program": "our DFT code", "energy_above_hull_meV_per_atom": 19, "magnetic_order": "none"}, "notes_on_the_results": {"notes": ["The imaginary modes weren't calculated again with more k-points, although too few can make one where the bands are steep.", "There are imaginary modes at 7 of the 12 wavevectors that were calculated. The lowest calculated mode is 32i cm⁻¹ at q = (1/2, 1/2, 0). It has 85% of its kinetic energy on Ta and 15% on Se. Ta moves furthest. So the crystal, as calculated, would distort at 0 K, unless zero-point motion prevents it. Heat can make such a structure stable, which harmonic phonons can't show. The interpolation between the waves goes down to 47i cm⁻¹, which may be its own error.", "The sums over the modes don't count as values, since they need every mode to be real. With every imaginary mode, which is 1.9% of all, taken as a real one of the same size, the sums over the zone give a mean frequency of 157 cm⁻¹, a zero-point energy of 29.3 meV per atom, and at 298 K an entropy of 35.7 and a heat capacity of 23.6 J/(K·mol of atoms). The lowest gap in the spectrum runs from 135 to 149 cm⁻¹.", "The dispersion's lines are in the reciprocal axes of the conventional cell, and run from Γ up to the wave that doubles the primitive cell. A point with * is interpolated, which is least sure for the lowest branches, and can make a real mode imaginary. A mode with * that lies below the lowest calculated one may be the interpolation's own error. Here the interpolation may well make the lowest modes too soft.", "The remaining notes are on the crystal's structure and ground state.", "Another structure of this formula, one built by analogy with a form of Nb₂Te₃, in space group C2/m, lies 6 meV per atom below the crystal."]}, "run_times": {"this_property": ["Our DFT code, r²SCAN single point, 115 runs: from 17 s (10 atoms, 480 k-points) to 5.2 min (40 atoms, 120 k-points) on 16 vCPUs (AMD EPYC), summing to 3.9 h.", "phonopy, phonon spectrum and thermal properties from given force constants (10 atoms): 2 s on 4 vCPUs (Intel Xeon).", "phonopy, phonon density of states from given force constants (10 atoms): 2 s on 4 vCPUs (Intel Xeon).", "phonopy, phonon dispersion from given force constants (10 atoms): 2 s on 4 vCPUs (Intel Xeon).", "Together these used 63 vCPU-hours."]}}